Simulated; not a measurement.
{"formula": "CuGaTeS", "space_group": "Cc", "property": "piezoelectric response", "method": {"name": "r²SCAN, from the Berry phases and stresses of strained cells, the Born charges and the vibrations at Γ, at 0 K", "program": "dft", "known_error": "In our tests of r²SCAN on three crystals like wurtzite, d₃₃ was 2 to 20% from the measured one, and a soft crystal's coefficients, or those whose electrons' and atoms' parts largely cancel, can be much further off."}, "notes": ["The coefficients are the independent ones of one domain, in Voigt's notation, with x along a and y in the plane of a and b. e is for a held strain, and d for a free crystal.", "The values leave out spin–orbit coupling.", "The remaining notes are on the crystal's structure and ground state.", "r²SCAN puts Cu's and Ag's filled d levels too high, so such a compound's gap is typically 0.6 to 1.1 eV too narrow, and can close."], "caution": "Some of these results are doubtful; see the notes after them.", "structure": {"cell": {"a": 8.021, "b": 8.025, "c": 6.854, "beta": 124.91}, "sites": [["Cu", "4a", 0, 0.1517, 0], ["Ga", "4a", 0.0433, 0.3916, 0.4996], ["Te", "4a", 0.1456, 0.1189, 0.7502], ["S", "4a", 0.1524, 0.3752, 0.2495]], "relaxed_in": "r²SCAN", "starting_structure": "a calculated one from the Open Quantum Materials Database"}, "values": {"largest_longitudinal_e_C_per_m2": 0.19, "largest_longitudinal_d_pC_per_N": 1.7, "largest_shear_d_pC_per_N": 2.3, "size_of_hydrostatic_d_pC_per_N": 1.2, "largest_longitudinal_g_mV_m_per_N": 16.0, "largest_thickness_coupling_k2_percent": 0.3, "largest_shear_thickness_coupling_k2_percent": 0.2, "largest_clamped_film_e31f_C_per_m2": 0.12, "largest_harvesting_figure_GPa": 0.1, "e_C_per_m2": {"e11": -0.15, "e12": -0.03, "e13": -0.06, "e15": 0.05, "e24": -0.06, "e26": 0.04, "e31": 0.08, "e32": -0.07, "e33": 0.0, "e35": 0.0}, "d_pC_per_N": {"d11": -1.3, "d12": 0.0, "d13": 0.2, "d15": 1.1, "d24": -1.3, "d26": 1.9, "d31": 0.9, "d32": -0.9, "d33": 0.0, "d35": 0.0}, "elastic_constants_GPa": {"C11": 116, "C12": 31.3, "C13": 54.6, "C22": 115, "C23": 54.6, "C33": 95.7, "C44": 46.0, "C55": 46.3, "C66": 22.0, "C15": -1.6, "C25": 1.8, "C35": -0.3, "C46": -0.6}}, "ground_state": {"method": "r²SCAN", "program": "dft", "energy_above_hull_meV_per_atom": 40, "magnetic_order": "none"}, "notes_on_the_results": {"notes": ["The longitudinal e is largest in size along (x, y, z) = (−0.93, 0.00, 0.37), at +0.19 C/m². Of that, +0.69 comes from the electrons with the atoms held, and −0.50 from the atoms' shifts, to which the vibration at 320 cm⁻¹ (79% S and 20% Ga, by kinetic energy) gives −0.27.", "A plate's most nearly longitudinal thickness vibration has a coupling k² of up to 0.3%, with the plate's normal along (x, y, z) = (−0.96, 0.00, 0.29). Along it, the static permittivity with the cell held is 12.0, and the stiffness against stretching is 122 GPa. A shear thickness vibration's k² is up to 0.2%, with the normal along (x, y, z) = (−0.66, 0.51, 0.55). Its motion is along (x, y, z) = (0.62, 0.78, 0.10), with an e of 0.09 C/m² in size and a stiffness at zero field of 43.4 GPa. The static permittivity along that normal is 12.3.", "In a film that its substrate holds in the plane, the transverse coefficient e₃₁,f, which is the charge on its faces for a stretch in the plane, is up to 0.12 C/m² in size, with the film's normal along (x, y, z) = (−0.34, 0.89, 0.32). With that normal, e₃₁,f is +0.12 C/m² for a stretch along (x, y, z) = (0.79, 0.45, −0.41), against +0.04 for one across that. Of the +0.12, +0.48 comes from the electrons with the atoms held, and −0.36 from the atoms' shifts. The harvesting figure e₃₁,f²/ε is up to 0.1 GPa, with the normal along (x, y, z) = (−0.37, 0.89, 0.26), where the film's relative permittivity is 12.0.", "In size, the largest longitudinal d is 1.7 pC/N, along (x, y, z) = (−0.94, 0.00, 0.33). The largest voltage coefficient g of a plate with electrodes on its faces, which is d over the free crystal's permittivity, both along its normal, is 16.0 mV m/N, along (x, y, z) = (−0.95, 0.00, 0.31). The largest shear coefficient of any cut is 2.3 pC/N in size, with the field along (x, y, z) = (−0.70, 0.46, 0.55), and the shear in a plane that contains the field. The hydrostatic coefficient, which is the polarisation that an equal pressure on all sides gives, is 1.2 pC/N in size.", "The electrons' and the atoms' parts largely cancel, so e and the figures that follow from it are rough."]}, "run_times": {"this_property": ["r²SCAN DFPT Γ-point phonons, permittivity and Born charges with their ground state (8 atoms, 128 k-points, further k-points of its own for the field's response): 3.0 min on 16 vCPUs (AMD EPYC).", "r²SCAN single point with Berry-phase polarisation, 9 runs (8 atoms, 448 k-points): 37 to 71 s each on 16 vCPUs (AMD EPYC), summing to 7.8 min.", "Together these used 2.9 vCPU-hours."]}}